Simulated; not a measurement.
{"material": "amorphous Sn₇₃Al₂₇ oxide", "nominal_atomic_percent": {"Al": 9.42, "O": 65.1, "Sn": 25.48}, "how_its_cells_were_made": "The learned potential PET-MAD-S 1.6 cooled 6 melts of about 102 atoms (starting temperature 3400 to 3900 K) at 75 to 86 K/ps, with its pressure corrected to DFT's, to 45% of their starting temperature, and then to 300 K in a few ps. VASP, in r²SCAN+rVV10 without spin, then relaxed each glass's atoms and volume at 0 K. Springs kept the hot anions from pairing. So fast a quench leaves more disorder than a real glass has, and the composition may really crystallise or unmix.", "cells": 6, "density": {"method": "The volume that VASP's r²SCAN+rVV10 gave after the learned potential's quench.", "known_error": "It was 4% from the measured density (root mean square) in 45 oxide glasses and dense films.", "g_per_cm3": 5.92}, "thermal_conductivity": {"method": "Calculated by the harmonic theory of Allen and Feldman, in r²SCAN+rVV10 without spin, by our plane-wave PAW DFT code. That relaxed each cell's atoms again at its volume, to 0.003 eV/Å, and found its force constants by perturbation theory, at 500 eV and Γ. They were interpolated to 4×4×4 wavevectors, with the long-ranged forces of the Born charges. A mode's diffusivity sums its couplings to the others by the heat flux, and we gave that sum's delta function a Gaussian's standard deviation of 1.2 to 1.3 meV, which is four spacings of the lower half of the modes. The modes have Bose–Einstein statistics, and the structure is frozen at every temperature. Anharmonicity, the long free paths of sound waves, any electrons' heat and a film's interfaces are left out.", "known_error": "It usually reads low, and it failed its check on films. For about 55 bulk oxide glasses at room temperature, it gave a median 0.8 of the measured value, and 0.65 to 1.1 for eight in ten. About a quarter of those were measured as diffusivities, which we multiplied by our own heat capacities. For 19 oxide and nitride films the median was 0.8 too, but that range was 0.5 to 1.6, and it predicted the changes between one laboratory's films no better than assuming none. In–Zn and In–Ga–Zn oxides read 0.45 to 0.75, and no oxide of Hf or Zr could be checked. Other temperatures are nearly unchecked, and the cold values can be much lower still, as Si₃N₄'s was at 100 K.", "numerical_tests": "In tests on three to fourteen oxide cells each, other k-points, a higher cutoff or HSE06 moved the value at 300 K by under 2%. Twice the atoms moved Al₂O₃'s by 2%, and SiO₂'s by −1 ± 8%. VASP's force constants, with our own sum, agreed within 3% in two cells.", "cautions": ["Some of these results are doubtful; see the notes after them."], "at_300_k_w_per_m_k": 0.86, "its_standard_error_over_the_cells": 0.02, "by_cell_at_300_k_w_per_m_k": {"1": 0.752, "2": 0.906, "3": 0.865, "4": 0.862, "5": 0.896, "6": 0.878}, "thermal_diffusivity_at_300_k_mm2_per_s": 0.346, "by_temperature_w_per_m_k": {"100 K": 0.422, "150 K": 0.587, "200 K": 0.708, "250 K": 0.796, "300 K": 0.86, "400 K": 0.94, "500 K": 0.985, "600 K": 1.01}, "notes_on_the_results": {"cautions": ["In cell 6, some interpolated modes away from Γ are imaginary, and are left out."]}}, "minimum_thermal_conductivity": {"method": "Cahill and Pohl's formula, for comparison, with the speeds of sound from Voigt's averages of VASP's r²SCAN+rVV10 elastic constants. For those a learned potential proposed how the ions follow a strain.", "known_error": "For about 75 oxides and nitrides, the value at 300 K was a median 1.0 times the measured one, and 0.7 to 1.6 for eight in ten. Such cells' Young's moduli average about a fifth under the measured ones, so the speeds are probably a tenth low.", "longitudinal_and_transverse_speeds_km_per_s": [5.66, 2.99], "at_300_k_w_per_m_k": 1.1, "at_high_temperature_w_per_m_k": 1.2}, "thermodynamics": {"method": "Our harmonic sums over the same r²SCAN+rVV10 modes of our DFT code, at constant volume.", "known_error": "They weren't checked against measurements. They leave out anharmonicity, expansion, the glass transition and the configurational entropy.", "heat_capacity_j_per_g_k": {"100 K": 0.159, "150 K": 0.248, "200 K": 0.32, "250 K": 0.377, "300 K": 0.419, "400 K": 0.474, "500 K": 0.506, "600 K": 0.526}, "vibrational_entropy_at_300_k_j_per_k_and_mole_of_atoms": 17.8, "zero_point_energy_mev_per_atom": 74.4}, "vibrations": {"method": "Our sums over the same harmonic r²SCAN+rVV10 modes and Allen–Feldman diffusivities of our DFT code, with the cells pooled. A participation ratio is 1 where all atoms share a mode's energy equally.", "known_error": "They weren't checked against measurements. In four cells of various glasses, VASP's wavenumbers agreed within about 5 cm⁻¹ (root mean square). So small a cell describes the lowest band poorly, and overstates a localised mode's participation ratio.", "columns": ["per cent of the modes", "their mean diffusivity in mm²/s", "per cent of the conductivity at 300 K", "their mean participation ratio at Γ", "per cent of the infrared intensity at Γ, by the Born charges of every cell"], "by_wavenumber_per_cm": {"0 to 50": [0.9, 1.285, 4.8, 0.14, 0.1], "50 to 100": [5.6, 0.592, 13.0, 0.24, 0.8], "100 to 150": [8.6, 0.464, 15.3, 0.27, 1.6], "150 to 200": [8.6, 0.403, 13.1, 0.35, 3.2], "200 to 250": [8.5, 0.355, 10.9, 0.39, 5.7], "250 to 300": [7.8, 0.3, 8.1, 0.39, 6.9], "300 to 350": [6.5, 0.27, 5.7, 0.37, 6.5], "350 to 400": [6.3, 0.259, 5.0, 0.36, 7.9], "400 to 450": [6.7, 0.257, 4.9, 0.32, 8.1], "450 to 500": [6.5, 0.268, 4.6, 0.32, 9.2], "500 to 550": [6.3, 0.271, 4.1, 0.32, 12.4], "550 to 600": [5.5, 0.27, 3.3, 0.29, 8.8], "600 to 650": [5.0, 0.245, 2.4, 0.26, 8.5], "650 to 700": [4.9, 0.226, 2.0, 0.22, 6.8], "700 to 750": [4.7, 0.204, 1.5, 0.19, 5.7], "750 to 800": [3.6, 0.163, 0.8, 0.14, 3.4], "800 to 850": [2.5, 0.115, 0.4, 0.07, 2.7], "850 to 900": [1.2, 0.054, 0.1, 0.04, 1.5], "900 to 950": [0.3, 0.036, 0.0, 0.03, 0.3]}}, "dielectric_response": {"method": "Perturbation theory in r²SCAN+rVV10 by our DFT code, on a shifted 2×2×2 mesh, with the ions' part from the harmonic modes at Γ. One soft mode can dominate that part in a cell, so these are medians over every cell.", "known_error": "These weren't themselves checked against measurements. In 356 oxide cells both constants were a median 2% above those of a method in VASP, whose static constant erred by about 25% against measured oxides. That one was 1.6 to 1.8 times too high for five of nine films with much La or Zr, and only 0.4 to 0.6 of the four highest measured constants, those of Nb₂O₅, SrTa₂O₆, LaLuO₃ and a bismuth borate.", "electronic_dielectric_constant": 3.98, "static_dielectric_constant": 13.3, "mean_born_charges_e": {"Al": 3.01, "O": -2.03, "Sn": 4.07}}, "run_times": ["r²SCAN+rVV10 relaxation, perturbation theory with a field and Allen–Feldman sums in our DFT code, 6 runs (98 to 103 atoms): 478 to 593 s each on 16 vCPUs (AMD EPYC)."]}